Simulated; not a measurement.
{"formula": "CaScF5", "space_group": "C2/c", "property": "electric field gradients and quadrupole couplings", "method": {"name": "r²SCAN", "program": "dft", "known_error": "In our tests on 74 crystals, 83 quadrupole couplings of various elements lay typically 10% from the measured ones, and within 25% four times in five, though small ones can be far off."}, "notes": ["The gradients are for atoms at rest. Vzz is the tensor's principal value of largest size. A coupling is the size of eQVzz/h, for the isotope's tabulated quadrupole moment Q (Stone, IAEA, INDC(NDS)-0833, 2021). A site's number counts its element's sites in the structure's order.", "The remaining notes are on the crystal's structure and ground state.", "The gap of a halide in r²SCAN is typically 25 to 35% too narrow, by our tests."], "caution": "The crystal's structure or ground state is in some doubt; see the notes after the results.", "structure": {"cell": {"a": 9.205, "b": 6.637, "c": 7.815, "beta": 115.12}, "sites": [["Ca", "4e", 0, 0.4584, 0.25], ["Sc", "4a", 0, 0, 0], ["F", "4e", 0, 0.0908, 0.25], ["F", "8f", 0.0127, 0.3007, 0.9672], ["F", "8f", 0.236, 0.0248, 0.6226]], "relaxed_in": "r²SCAN", "starting_structure": "a calculated one from the Open Quantum Materials Database"}, "values": {"sites": {"Ca": {"Vzz_1e21_V_per_m2": -3.28, "asymmetry": 0.28, "isotope": "43Ca", "quadrupole_coupling_size_MHz": 3.24, "highest_NQR_line_MHz": 0.688}, "Sc": {"Vzz_1e21_V_per_m2": 4.36, "asymmetry": 0.7, "Vzz_axis": "at 89° to its shortest bond (to F)", "isotope": "45Sc", "quadrupole_coupling_size_MHz": 23.2, "highest_NQR_line_MHz": 4.71}, "F1": {"Vzz_1e21_V_per_m2": -4.25, "asymmetry": 0.75}, "F2": {"Vzz_1e21_V_per_m2": -3.61, "asymmetry": 0.36}, "F3": {"Vzz_1e21_V_per_m2": 3.48, "asymmetry": 0.18}}}, "ground_state": {"method": "r²SCAN", "program": "dft", "energy_above_hull_meV_per_atom": 35, "magnetic_order": "none"}, "notes_on_the_results": {"notes": ["The remaining notes are on the crystal's structure and ground state.", "The crystal's relaxation moved far from the starting structure."]}, "run_times": {"this_property": ["r²SCAN single point with electric field gradients (14 atoms, 192 k-points): 20 s on 4 vCPUs (Intel Xeon)."]}}